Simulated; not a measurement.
{"formula": "Sr2TeAt2", "space_group": "P-3m1", "property": "spin–orbit splittings at the band edges", "method": {"name": "r²SCAN with spin–orbit coupling", "program": "dft", "known_error": "In our tests on 11 semiconductors with no atom heavier than tellurium, r²SCAN's split-off energies were typically 5% under the measured ones (in Carrier and Wei, arXiv:cond-mat/0403409), while its gaps are usually too narrow, and its spin splittings have had only one test against measurement (Sakano et al., arXiv:1205.3005)."}, "notes": ["The bands, and so the gap, were made self-consistent with spin–orbit coupling, with no atom moved.", "The crystal has an inversion, which with time reversal keeps every level twofold, so no band's spins are split.", "The remaining notes are on the crystal's structure and ground state.", "Nearly all the compounds of At from which the hull is built are copies of like elements' compounds, so a missing competing phase is likelier than usual.", "Spin–orbit coupling, left out unless a result names it, is strong in At. In our r²SCAN tests it raised four astatides' formation energies by 0.2 eV per At atom, lowered KAtF₄'s by as much, and narrowed the astatides' gaps by up to 0.9 eV.", "The gap in r²SCAN+rVV10 is typically 20 to 30% too narrow, by our tests.", "With spin–orbit coupling a gap in r²SCAN+rVV10 is usually too narrow, so it needn't be nearer the real one than the gap without."], "structure": {"cell": {"a": 4.753, "c": 11.136}, "sites": [["Sr", "2d", "1/3", "2/3", 0.172], ["Te", "1a", 0, 0, 0], ["At", "2d", "1/3", "2/3", 0.6534]], "relaxed_in": "r²SCAN+rVV10", "starting_structure": "a guess, made by putting other elements into another crystal's structure, with its cell estimated from like compounds, by learned potentials and a fit to DFT's volumes"}, "values": {"r²SCAN_gap_without_the_coupling_eV": 2.89, "r²SCAN_gap_with_the_coupling_eV": 2.26, "valence_top_at": "Γ", "conduction_bottom_at": "M", "valence_spin_splitting_meV": 0, "valence_spin_splitting_coefficient_α_eV_Å": 0, "conduction_spin_splitting_meV": 0, "conduction_spin_splitting_coefficient_α_eV_Å": 0}, "ground_state": {"method": "r²SCAN+rVV10", "program": "dft", "energy_above_hull_meV_per_atom": 2, "magnetic_order": "none"}, "notes_on_the_results": {"notes": ["Without the coupling, the valence edge at Γ has three levels within 101 meV. With it, the second pair of levels there lies 112 meV lower than the first, and the third 687 meV lower. The closest fit to one threefold level has a split-off energy of 625 meV. That doesn't count as a value, since without the coupling another level lies 758 meV lower, and the coupling here may be strong enough to mingle the two.", "Without the coupling, the conduction edge isn't a threefold level that lies clear of the other bands, so it gets no split-off energy."]}, "run_times": {"this_property": ["r²SCAN single point, 2 runs (5 atoms): 6 s (50 k-points) and 15 s (243 k-points) on 4 vCPUs (Intel Xeon).", "r²SCAN single point with band energies, 3 runs (5 atoms, 50 k-points): from 8 s (bands at 11 k-points) to 21 s (bands at 52 k-points) on 4 vCPUs (Intel Xeon), summing to 38 s.", "r²SCAN+SOC single point with band energies (5 atoms, 50 k-points, with a search for the band edges over many further k-points): 1.8 min on 16 vCPUs (Intel Xeon).", "Together these used 32 vCPU-minutes."]}}